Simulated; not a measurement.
{"formula": "Ba6Au2Al", "space_group": "Immm", "property": "electric field gradients and quadrupole couplings", "method": {"name": "r²SCAN", "program": "dft", "known_error": "These runs use the DFT code's usual PAW data, as the ground state did."}, "notes": ["The gradients are for atoms at rest. Vzz is the tensor's principal value of largest size. A coupling is the size of eQVzz/h, for the isotope's tabulated quadrupole moment Q (Stone, IAEA, INDC(NDS)-0833, 2021). A site's number counts its element's sites in the structure's order.", "Spin–orbit coupling is left out, which can move the gradients at and beside Au. In our tests it moved some heavy elements' by next to nothing, and Bi's in Bi₂Se₃ by over half.", "The gradients are those of the magnetic state, whose order, uneven filling of the orbitals or slight distortion can give a site a gradient or an asymmetry that the structure's symmetry forbids. Where it makes a site's atoms differ, the largest is given. An NQR line leaves out the hyperfine field of that order, which would split it.", "The remaining notes are on the crystal's structure and ground state.", "r²SCAN can give a metal moments that are too large, or that the real one lacks, and can choose the wrong order."], "caution": "Some of these results are doubtful; see the notes after them.", "structure": {"cell": {"a": 10.843, "b": 11.66, "c": 11.97}, "sites": [["Ba", "8l", 0, 0.3196, 0.2427], ["Ba", "8m", 0.1864, 0, 0.1591], ["Ba", "8n", 0.2804, 0.3293, 0], ["Au", "4g", 0, 0.1794, 0], ["Au", "4i", 0, 0, 0.3771], ["Al", "2b", 0, 0.5, 0.5], ["Al", "2d", 0.5, 0, 0.5]], "relaxed_in": "r²SCAN", "starting_structure": "a guess, made by putting other elements into a known structure and scaling its cell"}, "values": {"sites": {"Ba1": {"Vzz_1e21_V_per_m2": 6.68, "asymmetry": 0.98, "isotope": "137Ba", "quadrupole_coupling_size_MHz": 38.1, "highest_NQR_line_MHz": 21.9}, "Ba2": {"Vzz_1e21_V_per_m2": -3.4, "asymmetry": 0.74, "isotope": "137Ba", "quadrupole_coupling_size_MHz": 19.4, "highest_NQR_line_MHz": 10.5}, "Ba3": {"Vzz_1e21_V_per_m2": -6.51, "asymmetry": 0.75, "isotope": "137Ba", "quadrupole_coupling_size_MHz": 37.2, "highest_NQR_line_MHz": 20.2}, "Au1": {"Vzz_1e21_V_per_m2": 11.5, "asymmetry": 0.8, "Vzz_axis": "along c", "isotope": "197Au", "quadrupole_coupling_size_MHz": 152, "highest_NQR_line_MHz": 84.0}, "Au2": {"Vzz_1e21_V_per_m2": 10.6, "asymmetry": 0.57, "Vzz_axis": "along a", "isotope": "197Au", "quadrupole_coupling_size_MHz": 140, "highest_NQR_line_MHz": 73.9}, "Al1": {"Vzz_1e21_V_per_m2": 1.07, "asymmetry": 0.41, "isotope": "27Al", "quadrupole_coupling_size_MHz": 3.79, "highest_NQR_line_MHz": 1.1}, "Al2": {"Vzz_1e21_V_per_m2": 1.54, "asymmetry": 0.17, "isotope": "27Al", "quadrupole_coupling_size_MHz": 5.47, "highest_NQR_line_MHz": 1.63}}}, "ground_state": {"method": "r²SCAN", "program": "dft", "energy_above_hull_meV_per_atom": 39, "magnetic_order": "ferromagnetic"}, "notes_on_the_results": {"notes": ["By Löwdin's projections in the DFT code, Au1's d orbitals hold 9.69 electrons, and dxy + dx²−y² − (dxz + dyz)/2 − dz² is +0.01, with z along the axis of Vzz; Au2's d orbitals hold 9.71 electrons, and dxy + dx²−y² − (dxz + dyz)/2 − dz² is +0.01, with z along the axis of Vzz. These counts move charge from anions to cations, so they compare only between sites with like neighbours, and to about 0.03 electron. A positive imbalance makes Vzz more positive, but uneven p orbitals, which aren't counted, often outweigh it.", "The gradient at Au1 and Au2 is less sure than the known error says. Those of linear gold(I) were 11 to 38% too small, and those of square-planar gold(III) up to 1.9 mm/s off, most of all where the measured one is near zero.", "At Ba1, Ba2, Ba3, Al1 and Al2, a coarser mesh of k-points may change the gradient by up to a quarter, or by 0.04 × 10²¹ V/m² where it is small.", "Where the asymmetry is near 1, Vzz's sign and axis say little."]}, "run_times": {"this_property": ["r²SCAN single point with electric field gradients (18 atoms, 256 k-points, spin-polarised): 7.0 min on 16 vCPUs (Intel Xeon).", "r²SCAN single point with electric field gradients on a coarser k-mesh as a check (18 atoms, 5×5×5 k-mesh, spin-polarised): 3.9 min on 16 vCPUs (Intel Xeon).", "r²SCAN single point, 2 runs (18 atoms, 5×5×5 k-mesh, spin-polarised): 98 s to 14 min each on 16 vCPUs.", "Together these used 7.1 vCPU-hours."]}}